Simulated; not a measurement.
{"formula": "In4Te3Se", "space_group": "Pmn2_1", "property": "spin–orbit splittings at the band edges", "method": {"name": "r²SCAN with spin–orbit coupling", "program": "dft", "known_error": "In our tests on 11 semiconductors with no atom heavier than tellurium, r²SCAN's split-off energies were typically 5% under the measured ones (in Carrier and Wei, arXiv:cond-mat/0403409), while its gaps are usually too narrow, and its spin splittings have had only one test against measurement (Sakano et al., arXiv:1205.3005)."}, "notes": ["The bands, and so the gap, were made self-consistent with spin–orbit coupling, with no atom moved.", "Coordinates of k are in the reciprocal axes of the conventional cell."], "caution": "The crystal's structure or ground state is in some doubt; see the notes after the results.", "values": {"r²SCAN_gap_without_the_coupling_eV": 0.2, "r²SCAN_gap_with_the_coupling_eV": 0.19, "valence_top_at": "near k = (0.02, 0, 0.46)", "conduction_bottom_at": "near k = (0, 0.3, 0)", "valence_spin_splitting_meV": 7, "conduction_spin_splitting_meV": 8}, "structure": {"cell": {"a": 8.678, "b": 9.759, "c": 6.907}, "sites": [["In", "2a", 0, 0.1079, 0], ["In", "2a", 0, 0.8404, 0.4834], ["In", "4b", 0.1947, 0.3444, 0.4261], ["Te", "2a", 0, 0.8322, 0.8921], ["Te", "4b", 0.2295, 0.2966, 0.8866], ["Se", "2a", 0, 0.0951, 0.3802]], "relaxed_in": "r²SCAN+rVV10", "starting_structure": "a calculated one from the Alexandria database"}, "ground_state": {"method": "r²SCAN+rVV10", "program": "dft", "energy_above_hull_meV_per_atom": 150, "magnetic_order": "none"}, "notes_on_the_results": {"notes": ["Without the coupling, neither edge is a threefold level that lies clear of the other bands, so no split-off energy is given.", "Spins at the valence edge: the band's two branches lie 7.2 meV apart. The edge lies 0.041 Å⁻¹ from the zone-boundary point k = (0, 0, 0.5), where time reversal makes them meet, and 20 meV higher than the band there. That is more than the splitting, so the edge has been moved by something else, and no linear coefficient describes it.", "Spins at the conduction edge: the band's two branches lie 7.7 meV apart. The edge lies 0.127 Å⁻¹ from the zone-boundary point k = (0, 0.5, 0), where time reversal makes them meet, and 185 meV lower than the band there. That is more than the splitting, so the edge has been moved by something else, and no linear coefficient describes it. Close to that point the band's branches part by 2αk, with α of 0.25 eV Å along [0 1 0], 0.16 along [1 0 0], and next to nothing at right angles to both, which doesn't count as the edge's.", "The remaining notes are on the crystal's structure and ground state.", "In r²SCAN+rVV10, a gap as narrow as this crystal's is often half the real one, or less."]}, "run_times": {"this_property": ["r²SCAN single point, 2 runs (16 atoms): 15 s (16 k-points) and 34 s (72 k-points) on 4 vCPUs (AMD EPYC).", "r²SCAN single point with band energies, 3 runs (16 atoms, 54 k-points): from 17 s (bands at 29 k-points) to 32 s (bands at 73 k-points) on 16 vCPUs (AMD EPYC), summing to 68 s.", "r²SCAN+SOC single point with band energies (16 atoms, 24 k-points, with a search for the band edges over many further k-points): 2.9 min on 16 vCPUs (AMD EPYC).", "Together these used 68 vCPU-minutes."]}}